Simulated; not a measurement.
{"material": "amorphous SiO₂/largely crystalline HfO₂ with an oxide layer of Ti", "family": "dipole layers between amorphous silica and largely crystalline hafnia", "design": {"dopant": "Ti", "codopant": null, "share": 50}, "added_cations_1e14_per_cm2": {"Ti": 7.26}, "method": "Learned potentials made this structure. NEP89 quenched the two films, and PET-MAD relaxed them, and then, with every mass set to 25 u, melted the middle of the stack at 5000 K, held it at 3200 K for 4.5 ps, cooled it to 1400 K in 9 ps and then to 100 K, and relaxed it. r²SCAN at 500 eV (PAW, Γ point, dipole correction) then relaxed it for up to 12 steps, towards 0.12 eV/Å. Atoms tagged 0 stayed where the potentials put them, and those tagged 2 moved as one body. The undoped stacks' and crystalline oxides' values were calculated beforehand in the DFT code, with the same PAW files. A threshold shift is the vacuum step of a blank, which is the same stack with a layer of HfO₂, less this stack's.", "check_against_measurements": "This method missed its check: for six elements, differences between mean shifts were 0.32 V off, where 0.25 was allowed and predicting no change gives 0.44. That supports a large change's direction, and not its size. The other quantities are unchecked. Measured with Ti alone, in other stacks: about +0.25 V for 1 nm of its oxide (Maeng et al., Applied Physics Letters 96, 082905, 2010).", "limits": "There is no silicon channel, gate metal or fixed charge, and the layer was put at the interface by hand. The potentials have no explicit long-range electrostatics. PET-MAD's energies favour large dipoles more than r²SCAN's do, so it probably exaggerates differences between layers. The slab's free faces can set its gap. The melt's height is fixed by an assumed volume for each oxide, which the added thickness mostly repeats.", "note": "This is one small glass. Its step scatters from glass to glass by 0.6 to 1.2 V, depending on the layer, so only the mean of many is a prediction. A state's shares are as the DFT code divides it among the atoms, and another division would give other shares.", "zero_of_the_shifts": "The blank only adds HfO₂ to HfO₂, which should shift nothing, yet its vacuum step lies 0.26 ± 0.05 V from that of the stack with no layer, for an unknown cause. So the zero of these shifts is unsure by about that much, and those from the blank were mostly more negative than the measured ones. This layer's mean shift is negative from the blank and positive from the stack with no layer, so the calculation doesn't show which way it moves a threshold.", "threshold_shift_of_all_cells_V": {"mean": -0.029, "standard_error": 0.062, "cells": 127, "mean_from_the_stack_with_no_layer": 0.234}, "left_out_of_the_mean_because": "the gap was under 0.2 eV", "r2SCAN": {"vacuum_step_hafnia_less_silica_eV": -3.427, "slab_gap_eV": 0.049, "highest_filled_state_shares": {"O": 0.93, "Si": 0.07, "Hf": 0.0, "Ti": 0.0}, "lowest_empty_state_shares": {"O": 0.19, "Si": 0.0, "Hf": 0.04, "Ti": 0.77}, "threshold_shift_V": 1.586, "largest_force_left_eV_per_angstrom": 0.092, "dopants": {"Ti": {"effective_coordination_number": 4.16, "oxygen_bond_angstrom": 1.844, "share_of_its_oxygens_on_Si": 0.47, "share_of_its_oxygens_on_Hf": 0.53}}, "Si_O_Si_bridges": 38, "oxygens_on_one_Si": 20, "O_O_bonds": 0}, "structure_from_the_learned_potentials": {"cell_angstrom": [10.5, 10.5, 29.0], "elements": "O Si O Si O O Si Si O Si O Si O O O O Si O O O O Si Si O O O Si O O O O O Si O O O O Si O O O O Si O O Si Si Si O O O Si O O Si O O O O O O Si Si O O O O O Si Si Si Si O Hf O O Hf O O O Hf Hf O O O Hf O Hf O Hf O O Hf O O O O Hf O O O O O Hf Hf O O Hf Hf O O Hf Hf O Hf O O Hf O O O O O O O O Hf O Hf O Hf O O O O O O Hf O O O Hf Hf Hf Ti O O O O O O O O O O O Ti Ti Ti O Ti Ti Ti O O O O Ti", "tags": "001110000111110001010111100110010101011101101011111100110110000000000011112222222112121111212222121111112121222222222121111222211122121211112111111111111111111111111111", "positions_angstrom": [[10.264, 2.8, 5.409], [2.263, 7.018, 6.954], [9.324, 4.114, 13.726], [2.076, 4.591, 16.449], [1.452, 8.527, 10.555], [3.798, 2.827, 8.199], [10.419, 5.594, 7.449], [8.931, 3.667, 5.918], [3.517, 6.931, 5.951], [9.697, 8.525, 13.928], [5.916, 2.086, 9.45], [4.472, 2.794, 9.657], [6.912, 3.988, 11.845], [2.551, 6.209, 11.149], [2.628, 7.058, 8.534], [5.298, 7.05, 7.774], [6.586, 6.3, 8.367], [3.647, 4.227, 16.567], [7.691, 7.498, 8.432], [9.454, 8.832, 9.664], [1.378, 5.684, 6.77], [9.274, 7.583, 16.481], [6.56, 8.922, 14.292], [9.208, 2.521, 9.923], [3.032, 10.003, 12.919], [4.754, 1.205, 6.257], [3.985, 2.627, 6.594], [7.828, 0.354, 9.992], [3.315, 6.527, 13.755], [5.816, 10.239, 8.228], [1.142, 0.468, 6.04], [7.028, 2.324, 14.335], [9.658, 3.0, 8.479], [10.494, 0.339, 10.738], [2.437, 2.69, 6.046], [9.1, 0.985, 15.743], [10.167, 6.987, 8.226], [5.923, 4.976, 11.017], [4.748, 4.289, 10.143], [1.156, 3.219, 16.683], [7.506, 3.908, 5.132], [4.008, 8.195, 10.512], [6.289, 0.519, 9.556], [3.308, 9.922, 7.35], [3.616, 2.161, 10.907], [5.055, 7.336, 6.187], [0.376, 9.516, 9.835], [9.084, 8.216, 8.182], [6.67, 5.855, 9.92], [1.362, 5.3, 15.203], [9.129, 9.234, 6.985], [3.143, 2.551, 12.434], [1.452, 8.335, 6.446], [1.031, 9.946, 8.446], [2.61, 7.46, 10.102], [5.376, 0.039, 10.808], [5.306, 8.948, 5.964], [3.992, 1.88, 13.658], [5.088, 5.856, 12.089], [5.923, 6.235, 5.322], [10.247, 4.506, 8.632], [1.723, 9.815, 7.024], [6.281, 4.722, 5.893], [6.855, 5.044, 7.382], [4.933, 3.802, 5.965], [8.547, 2.899, 7.301], [9.44, 5.187, 6.228], [0.447, 2.175, 7.894], [0.943, 2.064, 6.325], [4.836, 10.209, 6.922], [3.492, 5.691, 12.376], [9.056, 1.128, 10.721], [9.805, 2.28, 18.052], [2.25, 6.7, 19.671], [0.578, 6.363, 23.805], [0.573, 8.805, 23.866], [9.328, 2.417, 23.444], [2.324, 6.412, 21.846], [4.074, 6.362, 23.803], [2.325, 1.165, 21.862], [2.324, 7.658, 23.435], [3.998, 0.352, 14.996], [9.472, 10.179, 18.311], [9.324, 9.137, 22.053], [5.635, 8.913, 12.952], [5.827, 2.417, 23.444], [4.098, 0.38, 20.002], [5.986, 1.203, 19.639], [2.01, 8.3, 18.199], [2.249, 1.261, 19.744], [5.822, 6.416, 21.845], [7.871, 8.34, 16.608], [0.577, 5.0, 22.328], [2.325, 3.883, 22.047], [7.576, 8.805, 23.868], [0.576, 3.562, 23.863], [7.575, 10.446, 20.202], [9.325, 7.661, 23.436], [7.532, 5.3, 20.243], [3.912, 7.79, 19.798], [3.95, 6.961, 16.93], [5.83, 5.396, 18.261], [8.683, 1.577, 12.229], [9.291, 6.457, 19.764], [4.075, 10.252, 22.344], [5.378, 2.96, 18.843], [9.328, 6.413, 21.849], [0.382, 1.296, 16.575], [7.576, 10.253, 22.346], [5.827, 3.888, 22.049], [7.577, 1.12, 23.821], [2.326, 2.415, 23.444], [0.575, 10.252, 22.345], [9.329, 3.883, 22.045], [7.579, 4.999, 22.326], [0.579, 1.118, 23.821], [4.073, 8.803, 23.864], [9.349, 1.238, 19.749], [4.077, 1.117, 23.82], [2.685, 3.031, 18.944], [7.366, 3.027, 16.811], [1.486, 0.365, 18.016], [6.753, 0.589, 17.807], [5.826, 9.141, 22.057], [7.579, 3.562, 23.859], [5.826, 1.169, 21.862], [5.825, 7.659, 23.435], [0.613, 5.256, 20.213], [5.741, 6.839, 19.694], [6.002, 7.566, 15.012], [4.075, 4.999, 22.328], [2.324, 9.138, 22.053], [7.672, 7.731, 19.675], [9.326, 1.164, 21.863], [9.185, 6.087, 15.864], [7.574, 6.365, 23.799], [0.607, 10.404, 20.262], [3.864, 8.923, 17.626], [0.522, 2.438, 20.199], [5.689, 8.563, 18.373], [4.075, 3.56, 23.86], [7.368, 4.019, 18.522], [7.571, 9.278, 18.306], [0.541, 3.811, 18.73], [4.144, 4.215, 18.413], [9.868, 7.584, 18.006], [1.707, 0.669, 15.048], [0.016, 9.676, 13.191], [3.098, 4.147, 12.64], [10.012, 7.013, 13.389], [0.502, 7.8, 20.143], [7.695, 2.481, 19.812], [8.112, 8.85, 13.87], [1.831, 5.362, 17.934], [9.264, 4.875, 18.435], [10.209, 8.497, 15.506], [1.425, 0.312, 13.238], [7.964, 3.05, 13.007], [4.429, 9.407, 11.746], [3.603, 8.904, 15.442], [10.166, 5.525, 14.432], [4.237, 7.203, 15.189], [7.374, 1.472, 15.935], [4.044, 0.365, 16.947], [3.912, 5.263, 20.011], [6.118, 10.34, 15.061], [1.606, 1.96, 12.541], [0.492, 9.116, 18.822]]}, "structure_after_r2SCAN": {"cell_angstrom": [10.5, 10.5, 29.0], "elements": "O Si O Si O O Si Si O Si O Si O O O O Si O O O O Si Si O O O Si O O O O O Si O O O O Si O O O O Si O O Si Si Si O O O Si O O Si O O O O O O Si Si O O O O O Si Si Si Si O Hf O O Hf O O O Hf Hf O O O Hf O Hf O Hf O O Hf O O O O Hf O O O O O Hf Hf O O Hf Hf O O Hf Hf O Hf O O Hf O O O O O O O O Hf O Hf O Hf O O O O O O Hf O O O Hf Hf Hf Ti O O O O O O O O O O O Ti Ti Ti O Ti Ti Ti O O O O Ti", "tags": "001110000111110001010111100110010101011101101011111100110110000000000011112222222112121111212222121111112121222222222121111222211122121211112111111111111111111111111111", "positions_angstrom": [[10.264, 2.8, 5.409], [2.263, 7.018, 6.954], [8.989, 4.018, 13.756], [1.4, 4.575, 16.379], [1.392, 8.491, 10.544], [3.798, 2.827, 8.199], [10.419, 5.594, 7.449], [8.931, 3.667, 5.918], [3.517, 6.931, 5.951], [9.097, 8.519, 13.847], [5.843, 2.032, 9.563], [4.386, 2.725, 9.681], [6.79, 3.971, 11.789], [2.435, 6.104, 11.022], [2.628, 7.058, 8.534], [5.298, 7.05, 7.774], [6.586, 6.3, 8.367], [2.935, 4.096, 16.512], [7.691, 7.498, 8.432], [9.412, 8.839, 9.637], [1.378, 5.684, 6.77], [8.606, 7.5, 16.384], [5.979, 8.933, 14.314], [9.224, 2.479, 9.918], [2.419, 10.069, 12.716], [4.754, 1.205, 6.257], [3.985, 2.627, 6.594], [7.792, 0.332, 10.026], [2.904, 6.385, 13.62], [5.816, 10.239, 8.228], [1.142, 0.468, 6.04], [6.65, 2.209, 14.126], [9.658, 3.0, 8.479], [10.48, 0.281, 10.811], [2.437, 2.69, 6.046], [8.519, 0.863, 15.639], [10.167, 6.987, 8.226], [5.775, 4.979, 11.009], [4.603, 4.215, 10.209], [0.414, 3.239, 16.536], [7.506, 3.908, 5.132], [3.902, 8.177, 10.567], [6.25, 0.466, 9.585], [3.308, 9.922, 7.35], [3.459, 2.008, 10.855], [5.055, 7.336, 6.187], [0.338, 9.475, 9.796], [9.073, 8.232, 8.114], [6.531, 5.854, 9.924], [0.811, 5.416, 15.156], [9.151, 9.26, 6.97], [2.891, 2.465, 12.346], [1.452, 8.335, 6.446], [1.031, 9.946, 8.446], [2.532, 7.418, 10.084], [5.351, -0.083, 10.823], [5.306, 8.948, 5.964], [3.663, 1.742, 13.588], [4.926, 5.83, 12.103], [5.923, 6.235, 5.322], [10.247, 4.506, 8.632], [1.723, 9.815, 7.024], [6.281, 4.722, 5.893], [6.855, 5.044, 7.382], [4.933, 3.802, 5.965], [8.547, 2.899, 7.301], [9.44, 5.187, 6.228], [0.447, 2.175, 7.894], [0.943, 2.064, 6.325], [4.836, 10.209, 6.922], [3.318, 5.59, 12.276], [9.022, 1.102, 10.713], [9.133, 2.121, 17.915], [1.502, 6.589, 19.601], [-0.204, 6.24, 23.702], [-0.209, 8.682, 23.763], [8.546, 2.294, 23.34], [1.542, 6.289, 21.743], [3.292, 6.239, 23.7], [1.543, 1.042, 21.759], [1.542, 7.535, 23.332], [3.276, 0.26, 14.894], [8.69, 9.986, 18.304], [8.543, 9.014, 21.95], [4.894, 9.095, 13.1], [5.045, 2.294, 23.341], [3.317, 0.254, 19.929], [5.217, 1.082, 19.534], [1.287, 8.188, 18.147], [1.481, 1.127, 19.623], [5.04, 6.293, 21.742], [7.217, 8.274, 16.523], [-0.205, 4.876, 22.225], [1.543, 3.76, 21.943], [6.794, 8.682, 23.765], [-0.206, 3.438, 23.759], [6.791, 10.313, 20.126], [8.543, 7.538, 23.333], [6.754, 5.176, 20.138], [3.174, 7.637, 19.748], [3.256, 6.845, 16.794], [5.07, 5.269, 18.157], [8.691, 1.548, 12.237], [8.528, 6.322, 19.65], [3.293, 10.128, 22.241], [4.635, 2.842, 18.78], [8.546, 6.29, 21.746], [-0.193, 1.262, 16.37], [6.795, 10.13, 22.243], [5.045, 3.764, 21.946], [6.795, 0.996, 23.718], [1.544, 2.292, 23.341], [-0.207, 10.128, 22.242], [8.547, 3.76, 21.941], [6.797, 4.876, 22.222], [-0.203, 0.995, 23.718], [3.292, 8.68, 23.761], [8.592, 1.113, 19.619], [3.295, 0.994, 23.716], [1.906, 2.892, 18.837], [6.616, 2.885, 16.693], [0.717, 0.257, 17.871], [6.01, 0.48, 17.774], [5.045, 9.018, 21.953], [6.797, 3.439, 23.756], [5.044, 1.046, 21.759], [5.043, 7.536, 23.332], [-0.162, 5.132, 20.11], [4.997, 6.698, 19.588], [5.424, 7.536, 14.95], [3.293, 4.876, 22.224], [1.542, 9.015, 21.95], [6.918, 7.597, 19.552], [8.544, 1.041, 21.76], [8.532, 6.018, 15.737], [6.792, 6.242, 23.696], [-0.135, 10.286, 20.161], [3.106, 8.787, 17.476], [-0.249, 2.319, 20.098], [4.913, 8.413, 18.262], [3.293, 3.437, 23.757], [6.6, 3.873, 18.395], [6.771, 9.172, 18.212], [-0.21, 3.685, 18.618], [3.392, 4.091, 18.343], [9.184, 7.409, 17.907], [1.153, 0.712, 14.848], [-0.524, 9.639, 13.16], [2.99, 4.046, 12.547], [9.39, 7.009, 13.282], [-0.267, 7.684, 20.074], [6.96, 2.356, 19.69], [7.501, 8.852, 13.786], [1.134, 5.275, 17.881], [8.495, 4.731, 18.339], [9.564, 8.425, 15.445], [0.834, 0.367, 12.902], [7.741, 2.955, 12.93], [4.029, 9.585, 11.628], [2.946, 8.802, 15.299], [9.63, 5.565, 14.357], [3.665, 7.133, 15.074], [6.78, 1.368, 15.739], [3.299, 0.235, 16.86], [3.152, 5.121, 19.948], [5.592, 10.316, 15.148], [1.306, 2.059, 12.409], [-0.268, 8.983, 18.741]]}, "run_times": ["melt and quench of 2 cells with the learned potential PET-MAD, 64 runs (168 atoms): 2,288 to 5,323 s each on 4 vCPUs (AMD EPYC, Intel Xeon).", "r²SCAN relaxation, 128 runs (168 atoms): 71 to 881 s each on 16 vCPUs (AMD EPYC, Intel Xeon).", "HSE06 single point, 4 runs (168 atoms): 429 to 846 s each on 16 vCPUs (AMD EPYC, Intel Xeon)."]}